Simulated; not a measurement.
{"formula": "V5Ge3", "space_group": "I4/mcm", "property": "relaxed structure and ground state", "method": {"name": "RPBE", "program": "dft", "in_general": "The crystal is relaxed with density functional theory in a plane-wave PAW code, using RPBE, a GGA functional, with spin. DFT starts from a learned potential's guess (PET-MAD or PET-OMat) where that lies near the starting structure, and from the starting structure too where the guess goes far. A few collinear magnetic orders are tried wherever a moment survives, and the relaxation keeps the starting symmetry unless such an order lowers it. All this is at 0 K, for perfectly ordered crystals, without zero-point energy, spin–orbit coupling, a Hubbard U or long-range dispersion forces."}, "values": {"volume_Å3_per_atom": 14.19, "density_g_per_cm3": 6.92, "formation_energy_eV_per_atom": -0.348, "band_gap_eV": 0.0, "magnetic_order": "none"}, "structure": {"cell": {"a": 9.643, "c": 4.882}, "sites": [["V", "4b", 0, 0.5, 0.25], ["V", "16k", 0.0754, 0.2288, 0], ["Ge", "4a", 0, 0, 0.25], ["Ge", "8h", 0.1659, 0.6659, 0]], "relaxed_in": "RPBE", "starting_structure": "a calculated one from the Materials Project", "before_relaxation": {"space_group": "I4/mcm", "cell": {"a": 9.576, "c": 4.853}, "sites": [["V", "4b", 0, 0.5, 0.25], ["V", "16k", 0.0749, 0.2286, 0], ["Ge", "4a", 0, 0, 0.25], ["Ge", "8h", 0.1664, 0.6664, 0]]}}, "notes_on_the_results": {"notes": ["Relaxed V₅Ge₃: space group I4/mcm, 16 atoms in the primitive cell, 14.19 Å³ per atom, 6.92 g/cm³", "Neighbours: V1 has 10 V (2 at 2.44 and 8 at 2.98 Å) and 4 Ge at 2.57 Å. V2 has 6 Ge at 2.54 to 2.78 Å and 9 V at 2.67 to 3.28 Å. Ge1 has 2 Ge at 2.44 Å and 8 V at 2.62 Å. Ge2 has 10 V (2 at 2.54, 4 at 2.57 and 4 at 2.78 Å).", "Formation energy: −0.348 eV per atom, from bcc V (space group Im-3m) and Ge (space group Fd-3m).", "Magnetism: no moments. No lower state came from starting with parallel or opposed spins.", "Band gap (RPBE): none, so it is a metal. The density of states at the Fermi level, averaged over about 0.1 eV, is 0.64 per eV per atom."]}, "run_times": {"this_calculation": ["RPBE single point, 13 runs (16 atoms): from 7 s (160 k-points, light settings) to 49 s (160 k-points, spin-polarised, light settings) on 4 vCPUs (AMD EPYC), summing to 5.1 min.", "RPBE single point, 3 runs (32 atoms, 80 k-points, spin-polarised, light settings): 17 to 29 s each on 16 vCPUs (AMD EPYC), summing to 71 s.", "RPBE relaxation (16 atoms, 160 k-points, 6 steps): 15 s on 4 vCPUs (AMD EPYC).", "RPBE single point with band energies (16 atoms, 192 k-points, bands at 129 k-points): 19 s on 16 vCPUs (Intel Xeon).", "Together these used 45 vCPU-minutes."]}}